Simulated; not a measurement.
{"formula": "IrPt2Ga8", "space_group": "C2/m", "property": "optical response and colour of a metal", "method": {"name": "r²SCAN", "program": "dft", "known_error": "In our tests on 21 metals, its reflectance near 633 nm missed the measured one by 4 percentage points in the median, but by 19 to 28 in copper, TiN and AuAl₂, and in an earlier test by 38 in VN."}, "notes": ["The spectrum is that of independent particles, without local fields or spin–orbit coupling. The free electrons' damping isn't calculated, but taken as 0.1 eV. The transitions between bands are smeared by 0.1 eV, and their lifetimes, which would smooth peaks and dips, are left out.", "A reflectance is a flat surface's at normal incidence, and the colour is that of its mirror reflection in daylight. They and ε are means over polarisations. The film is free-standing and has that mean ε, and the sunlight is AM1.5G. The sphere is far smaller than the wavelength, and a value for a range is a mean over photon energy.", "The lowest plasmon is taken as the first energy at which ε₁ rises through zero with an ε₂ under 2, or under 5 if that zero is sharp. The strongest peak of energy loss can lie far higher. Over 8 eV ε₁ often grazes zero, so the plasmon can be many eV wide, and another zero could have counted. Its energy hasn't been tested against measurement."], "structure": {"cell": {"a": 19.333, "b": 3.12, "c": 6.117, "beta": 103.11}, "sites": [["Ir", "2a", 0, 0, 0], ["Pt", "4i", 0.3352, 0, 0.3534], ["Ga", "4i", 0.0991, 0, 0.3434], ["Ga", "4i", 0.1404, 0, 0.9611], ["Ga", "4i", 0.2756, 0, 0.7097], ["Ga", "4i", 0.4683, 0, 0.2936]], "relaxed_in": "r²SCAN", "starting_structure": "a calculated one from the Alexandria database"}, "values": {"unscreened_plasma_energy_of_free_electrons_eV": 4.61, "least_unscreened_plasma_energy_over_polarisations_eV": 3.99, "polarisation_of_plasmon_and_onset": "in the direction in which the crystal conducts best", "lowest_plasmon_eV": 15.13, "interband_onset_eV": null, "reflectance_percent": {"450 nm": 51, "550 nm": 51, "633 nm": 52, "650 nm": 52}, "permittivity_at_633_nm": {"ε1": 1.8, "ε2": 19}, "interband_ε2": {"0.5 eV": 66, "0.75 eV": 51, "1 eV": 40, "1.25 eV": 31, "1.5 eV": 23, "2 eV": 19, "3 eV": 18, "5 eV": 10}, "colour_CIELAB": {"L*": 77, "a*": 0, "b*": 0, "C*": 0}, "sunlight_absorbed_by_an_opaque_piece_percent": 40, "daylight_through_a_10_nm_film_percent": 23, "width_of_hyperbolic_range_eV": 0.0, "absorption_of_a_small_sphere_in_water_um2_per_um3": {"400 to 700 nm": 13, "700 to 1350 nm": 5.1}, "mean_interband_ε2_from_800_to_2500_nm": 41}, "ground_state": {"method": "r²SCAN", "program": "dft", "energy_above_hull_meV_per_atom": 91, "magnetic_order": "none"}, "notes_on_the_results": {"notes": ["The free electrons' plasma energy is 4.61 eV (5.5 at 34° from a, 4.3 at 21° from c and 4.0 along b). The plasmon is given for light polarised in the direction in which the crystal conducts best. That polarisation's ε₁ first rises through zero at 1.92 eV, but with an ε₂ of 19 that is too damped to count as a plasmon. The lowest zero that is sharp, or has little loss, is the plasmon at 15.13 eV.", "For light polarised in the direction in which the crystal conducts best, the ε₂ of the transitions between bands is already over 1 at 0.3 eV, the lowest energy that is looked at, so no onset is given. A clear window, in which it stays under 1 just above the plasmon, is looked for only where the plasmon lies under 5 eV.", "At 633 nm, by axis, ε is −2.0 + 17i along a, 1.9 + 21i along b and 5.4 + 20i perpendicular to the ab plane. Depending on the polarisation, the reflectance runs from 50 to 53%, a contrast of 3 points.", "The absorption of a small sphere of it in water has no strong, clear peak between 0.5 and 5 eV, but rises to 52 μm² per μm³ by 5 eV. The sphere's plasmon needs ε₁ near −3.5 and a small ε₂.", "From 2.51 eV to 3.59 eV, ε₁ is negative for one polarisation and positive for another, and that is the widest of several such stretches. But to count as hyperbolic it has to be larger in size than ε₂ in both, and no such range is 0.05 eV wide. Within that stretch it comes nearest at 3.22 eV, where ε is −3.0 + 17i at 44° from a and 3.3 + 19i at 31° from c."]}, "run_times": {"this_property": ["r²SCAN single point with independent-particle optics (11 atoms, 405 k-points, 149 bands, k·p interpolation between the k-points): 53 s on 16 vCPUs (AMD EPYC)."]}}